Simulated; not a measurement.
{"formula": "CdS", "space_group": "P6_3mc", "property": "relaxed structure and ground state", "method": {"name": "r²SCANh", "program": "dft", "in_general": "The crystal is relaxed with density functional theory in a plane-wave PAW code, using r²SCANh, a hybrid of r²SCAN with a tenth of exact exchange, with spin. DFT starts from a learned potential's guess (PET-MAD or PET-OMat) where that lies near the starting structure, and from the starting structure too where the guess goes far. A few collinear magnetic orders are tried wherever a moment survives, and the relaxation keeps the starting symmetry unless such an order lowers it. All this is at 0 K, for perfectly ordered crystals, without zero-point energy, spin–orbit coupling, a Hubbard U or long-range dispersion forces. Here r²SCAN relaxes each crystal first and searches its magnetic orders. r²SCANh then relaxes it again on a coarser k-mesh, and its energy is corrected to the usual mesh by the change that r²SCAN shows between the two. That leaves an error of about 2 meV per atom in an insulator, and up to 20 in a metal. Where both functionals give a crystal no moments and a gap of over 0.15 eV, and r²SCAN shows that the coarser mesh displaces its structure, that is corrected in the same way."}, "values": {"volume_Å3_per_atom": 25.29, "density_g_per_cm3": 4.74, "formation_energy_eV_per_atom": -0.844, "band_gap_eV": 2.22, "least_direct_gap_eV": 2.22, "magnetic_order": "none"}, "structure": {"cell": {"a": 4.159, "c": 6.752}, "sites": [["Cd", "2b", "1/3", "2/3", 0], ["S", "2b", "1/3", "2/3", 0.3771]], "relaxed_in": "r²SCANh", "starting_structure": "a measured one from the Crystallography Open Database", "before_relaxation": {"space_group": "P6_3mc", "cell": {"a": 4.15, "c": 6.737}, "sites": [["Cd", "2b", "1/3", "2/3", 0], ["S", "2b", "1/3", "2/3", 0.375]]}}, "measured": ["Measured at an unlisted temperature: a = 4.150 Å and c = 6.737 Å (Ulrich and Zachariasen, Zeitschrift für Kristallographie, 1925; COD 1011054). Cells that old were often given in kX units, and so may be 0.2% too short. The relaxed volume is 0.7% larger. In the measured cell, the relaxed fractional coordinates put every atom within 0.01 Å of its measured place."], "notes_on_the_results": {"notes": ["Relaxed CdS: space group P6_3mc, 4 atoms in the primitive cell, 25.29 Å³ per atom, 4.74 g/cm³", "Neighbours: Cd has 4 S (3 at 2.54 and 1 at 2.55 Å) [CdS₄ tetrahedron]. S has 4 Cd (3 at 2.54 and 1 at 2.55 Å).", "Formation energy: −0.844 eV per atom, from hcp Cd (space group P6_3/mmc) and orthorhombic S₈ (space group Fddd).", "Magnetism: no moments.", "r²SCAN had relaxed the crystal to 25.40 Å³ per atom.", "Band gap (r²SCANh): 2.22 eV, direct, at Γ. On this structure r²SCAN's gap is 1.64 eV, and direct."]}, "run_times": {"this_calculation": ["r²SCAN single point, 4 runs (4 atoms): from 2 s (75 k-points) to 11 s (486 k-points) on 4 vCPUs (Intel Xeon), summing to 29 s.", "r²SCAN relaxation (4 atoms, 144 k-points, 4 steps): 8 s on 4 vCPUs (Intel Xeon).", "r²SCANh relaxation (4 atoms, 75 k-points, 3 steps): 32 s on 16 vCPUs (Intel Xeon).", "r²SCAN single point with band energies, 2 runs (4 atoms, 144 k-points): 3 s (bands at 3 k-points) and 6 s (bands at 64 k-points) on 4 vCPUs (Intel Xeon).", "r²SCANh single point (4 atoms, 144 k-points): 40 s on 16 vCPUs (Intel Xeon).", "Together these used 22 vCPU-minutes."]}}